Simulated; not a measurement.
{"formula": "TlI", "space_group": "Pm-3m", "property": "the optical frequencies, with the atoms that move in each", "method": {"name": "lattice dynamics at Γ, starting from the crystal as relaxed in revTPSS", "program": "VASP 6.6.1", "run_in": "revTPSS", "as_run": ["VASP calculated the vibrations at Γ from displacements in revTPSS, for the relaxed crystal."], "in_general": "The harmonic frequencies at the zone centre of the primitive cell are calculated in the ground state's own method and magnetic order, for a metal or an insulator. They leave out the longitudinal shift, anharmonicity and the rest of the zone, so they can't show that a crystal is stable. Against 15 or more crystals' measurements, r²SCAN's and HSE06's highest frequency was typically 2 or 3% off, more if soft. Our DFT code gives the force constants, or VASP the forces on displaced atoms, from which our own scripts take them. The scripts impose the crystal's symmetry and the acoustic sum rule, and find the modes."}, "notes": ["VASP calculated the vibrations at Γ from displacements in revTPSS, for the relaxed crystal."], "values": {"lowest_optical_vibration_at_Γ_in_cm⁻¹": 36, "highest_vibration_at_Γ_without_the_longitudinal_shift_in_cm⁻¹": 36}, "structure": {"cell": {"a": 4.199}, "sites": [["Tl", "1a", 0, 0, 0], ["I", "1b", 0.5, 0.5, 0.5]], "relaxed_in": "revTPSS", "starting_structure": "a calculated one from the Materials Project"}, "notes_on_the_results": {"notes": ["Optical vibrations at Γ in cm⁻¹: 36 (×3). Its kinetic energy is 62% I and 38% Tl. In a polar crystal these are the transverse frequencies.", "Each element's frequency in cm⁻¹, if one of its atoms moved in every primitive cell, all in step, with the other atoms held, as a root mean square over sites and directions: Tl 22 and I 28. The root mean square of all the frequencies at Γ, with the three acoustic ones as zero, is 26 cm⁻¹."]}, "run_times": {"this_calculation": ["VASP, revTPSS forces in one displaced cell for Γ phonons, 2 runs (2 atoms, 256 k-points): 26 to 27 s each on 16 vCPUs (Intel Xeon)."]}}